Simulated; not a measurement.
{"formula": "La2HfO5", "space_group": "Pnma", "property": "relaxed structure and formation energy", "method": {"name": "r²SCAN", "program": "dft", "known_error": "On oxides and halides in our tests, it missed measured formation enthalpies by 0.07 eV per atom and volumes by 1% on average. Its competing phases and elements may have used any of our builds. Put on one zero, their energies agreed within 0.13 meV per atom in nine of ten, but about one magnetic run in fifty ended in another state."}, "notes": ["A learned potential took the relaxation's first steps, and DFT finished it. No distortion of lower symmetry was looked for, except any that an order of spins or orbitals brings, so the crystal may be unstable against one.", "The values with spin–orbit coupling rest on a further run, with no atom moved. All the others leave it out.", "The hull is built from a list of measured and predicted phases of these elements, in the same method. Most of those were relaxed by a learned potential and then loosely by DFT, which in a few left the potential's cell as it was.", "In our tests the cohesive energies of 22 transition metals missed by 0.4 eV per atom on average, and a compound carries its elements' errors in proportion.", "A label such as La1 counts that element's sites, in the structure's order.", "The formation energy is relative to double hcp La, hcp Hf and O₂ molecules.", "The relaxed crystal is itself among the listed phases, one from the Materials Project.", "The gap in r²SCAN is typically 20 to 30% too narrow, by our tests."], "structure": {"cell": {"a": 7.744, "b": 3.899, "c": 16.476}, "sites": [["La", "4c", 0.1156, 0.25, 0.083], ["La", "4c", 0.1339, 0.25, 0.7433], ["Hf", "4c", 0.1211, 0.25, 0.4291], ["O", "4c", 0.2834, 0.25, 0.3322], ["O", "4c", 0.3486, 0.25, 0.498], ["O", "4c", 0.3942, 0.25, 0.6733], ["O", "4c", 0.4097, 0.25, 0.9657], ["O", "4c", 0.4112, 0.25, 0.151]], "relaxed_in": "r²SCAN", "before_relaxation": {"source": "a calculated one from the Alexandria database", "space_group": "Pnma", "cell": {"a": 7.789, "b": 3.904, "c": 16.513}, "sites": [["La", "4c", 0.1179, 0.25, 0.0824], ["La", "4c", 0.136, 0.25, 0.744], ["Hf", "4c", 0.1207, 0.25, 0.4287], ["O", "4c", 0.2809, 0.25, 0.3314], ["O", "4c", 0.349, 0.25, 0.4975], ["O", "4c", 0.3949, 0.25, 0.6734], ["O", "4c", 0.4091, 0.25, 0.9657], ["O", "4c", 0.4105, 0.25, 0.1512]]}}, "values": {"formation_energy_eV_per_atom": -3.769, "energy_above_hull_meV_per_atom": 27, "cohesive_energy_eV_per_atom": 7.32, "band_gap_eV": 4.37, "gap_is_direct": true, "least_direct_gap_eV": 4.37, "density_g_per_cm3": 7.16, "volume_Å3_per_atom": 15.54, "magnetic_order": "none", "formation_energy_with_spin_orbit_eV_per_atom": -3.768, "band_gap_with_spin_orbit_eV": 4.36, "least_direct_gap_with_spin_orbit_eV": 4.36, "dimensions_of_bonding": 3, "is_polar": false, "nearest_neighbours_Å": {"Hf–O": 2.03, "La–O": 2.31}, "neighbours": {"La1": "8 O (6 at 2.42 to 2.55 and 2 at 2.93 to 2.99 Å)", "La2": "6 O at 2.31 to 2.52 Å [LaO₆ octahedron, angles 78 to 104°]", "Hf": "6 O (5 at 2.03 to 2.10 and 1 at 2.38 Å) [HfO₆ octahedron, uneven bonds, angles 73 to 108°]", "O1": "1 Hf at 2.03 Å and 3 La (2 at 2.52 and 1 at 2.93 Å)", "O2 and O5": "1 Hf at 2.09 to 2.10 Å and 3 La at 2.42 to 2.55 Å", "O3": "4 La (1 at 2.31, 1 at 2.32 and 2 at 2.45 Å)", "O4": "3 Hf (2 at 2.05 and 1 at 2.38 Å, the nearest two 143° apart) and 1 La at 2.99 Å"}, "shortest_distances_of_other_pairs_Å": {"Hf–Hf": 3.57, "La–Hf": 3.79, "La–La": 3.81}, "lowest_mixture_of_other_formulas": [{"formula": "La2Hf2O7", "space_group": "Fd-3m", "share_of_atoms": 0.688, "formation_energy_eV_per_atom": -3.848, "structure_is_from": "the Materials Project"}, {"formula": "La2O3", "space_group": "P-3m1", "share_of_atoms": 0.312, "formation_energy_eV_per_atom": -3.683, "structure_is_from": "the Materials Project"}], "energy_above_that_mixture_meV_per_atom": 27}, "notes_on_the_results": {"notes": ["Through its 8 O, La1 shares edges with 8 La and 4 Hf. Through its 6 O, La2 shares edges with 6 La, and corners with 2 La (La–O–La 114°) and 4 Hf. Through its 6 O, Hf shares edges with 4 La and 2 Hf, and corners with 4 La and 2 Hf (Hf–O–Hf 143°).", "Learned potentials relaxed some other structures of this formula and put them higher, and DFT didn't calculate them, so one may still be lower. Of those with another symmetry than this one, the nearest is in space group C2/c, and is estimated to lie about 25 meV per atom higher.", "No moments survive from a start with parallel spins.", "The band gap is direct, at Γ."]}, "run_times": {"relaxation_and_ground_state": ["The learned potential PET-MAD, first guess at the structure, which DFT may not use (32 atoms): 14 s on 4 vCPUs (AMD EPYC).", "r²SCAN single point, 2 runs (32 atoms): 18 s (12 k-points) and 46 s (20 k-points, spin-polarised) on 4 vCPUs (AMD EPYC).", "r²SCAN single point (32 atoms, 80 k-points): 20 s on 16 vCPUs (AMD EPYC).", "r²SCAN relaxation (32 atoms, 20 k-points, 7 steps): 17 s on 16 vCPUs (AMD EPYC).", "r²SCAN single point with band energies, 2 runs (32 atoms, 20 k-points): 19 s (bands at 20 k-points) and 28 s (bands at 45 k-points) on 16 vCPUs (AMD EPYC).", "r²SCAN single point with band energies (32 atoms, 20 k-points, bands at 6 k-points): 37 s on 4 vCPUs (AMD EPYC).", "r²SCAN+SOC single point with band energies (32 atoms, 12 k-points, bands at 12 k-points): 36 s on 16 vCPUs (AMD EPYC).", "Together these used 40 vCPU-minutes."]}}